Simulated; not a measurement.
{"formula": "Rb2NaLiS2", "space_group": "Ibam", "property": "orbital make-up of the electronic states", "method": {"name": "r²SCAN+rVV10, with Löwdin's projections of the states", "program": "our DFT code", "known_error": "In our tests on 61 crystals, our DFT code and VASP agreed within 0.05 eV on a centre and 1 point on a share nine times in ten, but another choice of orbitals often changes a share by 10 to 60% of itself, and typically moves a centre by 0.1 eV, or by 0.3 for an early metal's d and 0.7 for a metal's p."}, "notes": ["Our DFT code projects the states on free atoms' orbitals, made orthogonal by Löwdin's method, and our own script averages over energy, so counts and shares are approximate.", "A shell's centre is the mean energy of the middle 80% of its filled states, over all its element's atoms, and its marks are the means around their 10% and 90% points. Its count includes its share of the bonds, so a formally empty shell has one too.", "Energies are from the valence-band top, and states are counted down to −17 eV. A shell may have gaps between its marks, so its centre is a mean and needn't be a level. Weight in a distant band can pull a mark far out, and the centre too.", "The shares of the highest filled and the lowest empty state are means over any states that are degenerate with them. Those within 0.3 eV can differ, since a flatter band nearby can outweigh that state.", "These states are calculated without spin–orbit coupling, which would split Rb 4p.", "The remaining notes are on the crystal's structure and ground state.", "The gap in r²SCAN+rVV10 is typically 20 to 30% too narrow, by our tests."], "caution": "Some of these results are doubtful; see the notes after them.", "values": {"filled_shells": {"Rb 4p": {"electrons_per_atom": 6.0, "centre_eV": -10.68, "lower_mark_eV": -11.2, "upper_mark_eV": -10.2}, "S 3p": {"electrons_per_atom": 5.4, "centre_eV": -0.76, "lower_mark_eV": -1.5, "upper_mark_eV": -0.2}}, "shares_within_0.3_eV_of_the_valence_band_top_percent": {"S 3p": 96, "the rest": 4}, "shares_within_0.3_eV_of_the_conduction_band_bottom_percent": {"S 3p": 5, "the rest": 95}, "shares_of_the_highest_filled_state_percent": {"S 3p": 98, "the rest": 2}, "shares_of_the_lowest_empty_state_percent": {"S 3p": 1, "the rest": 99}}, "structure": {"cell": {"a": 6.465, "b": 14.574, "c": 6.41}, "sites": [["Rb", "8j", 0.2501, 0.3269, 0], ["Na", "4a", 0, 0, 0.25], ["Li", "4b", 0.5, 0, 0.25], ["S", "8j", 0.2288, 0.5952, 0]], "relaxed_in": "r²SCAN+rVV10", "starting_structure": "a calculated one from the Alexandria database"}, "ground_state": {"method": "r²SCAN+rVV10", "program": "our DFT code", "energy_above_hull_meV_per_atom": 11, "magnetic_order": "none"}, "notes_on_the_results": {"notes": ["The highest energy at which Rb 4p holds most of the states is −10.33 eV, with no empty range between that and the next filled states.", "The rest of the states lies in shells that aren't named, such as most elements' outer s, or in no orbital, as between the atoms. At the conduction-band bottom it is so large that the named shells are a poor description. Most metals' empty p shells aren't projected on, so their neighbours' counts and shares take in part of that weight."]}, "run_times": {"this_property": ["Our DFT code, r²SCAN+rVV10 single point with density of states (12 atoms, 5×5×5 k-mesh, 10×10×10 k-mesh for the density of states): 18 s on 16 vCPUs (AMD EPYC)."]}}